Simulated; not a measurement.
{"formula": "C24H28I2N4Pd", "space_group": "P-1", "property": "orbital make-up of the electronic states", "method": {"name": "r²SCAN+rVV10, with Löwdin's projections of the states", "program": "our DFT code", "known_error": "In our tests on 61 crystals, our DFT code and VASP agreed within 0.05 eV on a centre and 1 point on a share nine times in ten, but another choice of orbitals often changes a share by 10 to 60% of itself, and typically moves a centre by 0.1 eV, or by 0.3 for an early metal's d and 0.7 for a metal's p."}, "notes": ["Our DFT code projects the states on free atoms' orbitals, made orthogonal by Löwdin's method, and our own script averages over energy, so counts and shares are approximate.", "A shell's centre is the mean energy of the middle 80% of its filled states, over all its element's atoms, and its marks are the means around their 10% and 90% points. Its count includes its share of the bonds, so a formally empty shell has one too.", "Energies are from the valence-band top, and states are counted down to −12 eV. A shell may have gaps between its marks, so its centre is a mean and needn't be a level. Weight in a distant band can pull a mark far out, and the centre too.", "The shares of the highest filled and the lowest empty state are means over any states that are degenerate with them. Those within 0.3 eV can differ, since a flatter band nearby can outweigh that state.", "The rest of the states lies in shells that aren't named, such as most elements' outer s, or in no orbital, as between the atoms. Most metals' empty p shells aren't projected on, so their neighbours' counts and shares take in part of that weight.", "These states are calculated without spin–orbit coupling, which would split I 5p.", "The remaining notes are on the crystal's structure and ground state.", "In a crystal of molecules, the gap in r²SCAN+rVV10 was typically 35 to 45% narrower than by G₀W₀ in our tests.", "With spin–orbit coupling a gap in r²SCAN+rVV10 is usually too narrow, so it needn't be nearer the real one than the gap without."], "caution": "Some of these results are doubtful; see the notes after them.", "values": {"filled_shells": {"N 2p": {"electrons_per_atom": 3.0, "centre_eV": -6.24, "lower_mark_eV": -10.8, "upper_mark_eV": -2.0}, "H 1s": {"electrons_per_atom": 0.7, "centre_eV": -5.83, "lower_mark_eV": -9.6, "upper_mark_eV": -3.7}, "Pd 4d": {"electrons_per_atom": 9.0, "centre_eV": -1.88, "lower_mark_eV": -4.5, "upper_mark_eV": -0.4}, "C 2p": {"electrons_per_atom": 2.8, "centre_eV": -5.17, "lower_mark_eV": -9.3, "upper_mark_eV": -1.5}, "I 5p": {"electrons_per_atom": 5.4, "centre_eV": -1.11, "lower_mark_eV": -3.0, "upper_mark_eV": -0.2}}, "shares_within_0.3_eV_of_the_valence_band_top_percent": {"I 5p": 66, "Pd 4d": 30, "C 2p": 2, "the rest": 1}, "shares_within_0.3_eV_of_the_conduction_band_bottom_percent": {"I 5p": 33, "Pd 4d": 29, "C 2p": 15, "H 1s": 1, "the rest": 21}, "shares_of_the_highest_filled_state_percent": {"I 5p": 69, "Pd 4d": 28, "C 2p": 1, "the rest": 1}, "shares_of_the_lowest_empty_state_percent": {"I 5p": 32, "Pd 4d": 29, "C 2p": 16, "H 1s": 1, "the rest": 21}}, "structure": {"cell": {"a": 8.325, "b": 8.646, "c": 10.253, "alpha": 105.23, "beta": 91.63, "gamma": 116.7}, "sites": [["N", "2i", 0.0732, 0.3205, 0.8933], ["N", "2i", 0.2092, 0.4079, 0.1003], ["H", "2i", 0.0415, 0.8362, 0.5745], ["H", "2i", 0.0773, 0.4717, 0.3361], ["H", "2i", 0.1598, 0.3502, 0.652], ["H", "2i", 0.1777, 0.5867, 0.8646], ["H", "2i", 0.1935, 0.2603, 0.2297], ["H", "2i", 0.265, 0.9506, 0.1491], ["H", "2i", 0.2663, 0.5096, 0.4474], ["H", "2i", 0.2931, 0.6624, 0.354], ["H", "2i", 0.3591, 0.6968, 0.1265], ["H", "2i", 0.3518, 0.0775, 0.5884], ["H", "2i", 0.4653, 0.1364, 0.3746], ["H", "2i", 0.4463, 0.4039, 0.7561], ["H", "2i", 0.4814, 0.5435, 0.649], ["H", "2i", 0.4994, 0.3648, 0.1711], ["Pd", "1a", 0, 0, 0], ["C", "2i", 0.0226, 0.2439, 0.6452], ["C", "2i", 0.0408, 0.7901, 0.236], ["C", "2i", 0.0901, 0.8603, 0.4811], ["C", "2i", 0.0936, 0.2579, 0.9979], ["C", "2i", 0.1781, 0.5082, 0.9306], ["C", "2i", 0.216, 0.9279, 0.2427], ["C", "2i", 0.224, 0.519, 0.3492], ["C", "2i", 0.2642, 0.5627, 0.0607], ["C", "2i", 0.2652, 0.998, 0.489], ["C", "2i", 0.2713, 0.4032, 0.2342], ["C", "2i", 0.3276, 0.0316, 0.3698], ["C", "2i", 0.4734, 0.4585, 0.2507], ["I", "2i", 0.2614, 0.9818, 0.8669]], "relaxed_in": "r²SCAN+rVV10", "starting_structure": "a measured one from the Crystallography Open Database"}, "ground_state": {"method": "r²SCAN+rVV10", "program": "our DFT code", "energy_above_hull_meV_per_atom": 166, "magnetic_order": "none"}, "notes_on_the_results": {"notes": ["What a shell has below the lowest energy that is counted, as in the 2s bands of N, O and F, is left out, so its count can be short. That limit may run through a band here, so the marks and centres of N 2p may depend on it."]}, "run_times": {"this_property": ["Our DFT code, r²SCAN+rVV10 single point with density of states (59 atoms, 48 k-points, 384-point k-mesh for the density of states): 6.0 min on 16 vCPUs (Intel Xeon)."]}}